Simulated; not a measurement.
{"formula": "Pd8TeSe2", "space_group": "C2/m", "property": "Bader charges", "method": {"name": "r²SCAN, with Bader's analysis of the density", "program": "our DFT code", "known_error": "In our tests on over 100 crystals, our DFT code's and VASP's mean charges of an element differed by 0.01 e in the median, and by about 0.3 e at most, in perchlorates, where our DFT code's match a calculation with all the electrons."}, "notes": ["Sites are numbered by element in the order of the structure's list, and are given only where an element's atoms differ by 0.05 e or more.", "A Bader charge is not an oxidation state: in a salt it's usually smaller, and in an alloy it also counts how the atoms share the space.", "Our own script averages the atoms' charges, and gives any maximum of the density on a bond between two like atoms of a non-metal or metalloid to those atoms.", "Electrons between the atoms, as in an electride, count as an atom's unless the density has a maximum there.", "The values leave out spin–orbit coupling."], "values": {"mean_charges_e": {"Pd": -0.02, "Te": 0.39, "Se": -0.13}, "charges_of_unlike_sites_e": {"Pd1": -0.05, "Pd2": -0.01, "Pd3": 0.05, "Pd4": -0.06}, "mean_basin_volumes_Å3": {"Pd": 16.3, "Te": 18.8, "Se": 16.2}}, "structure": {"cell": {"a": 14.392, "b": 4.267, "c": 6.568, "beta": 115.66}, "sites": [["Pd", "4i", 0.0885, 0, 0.4588], ["Pd", "4i", 0.1778, 0, 0.9535], ["Pd", "4i", 0.3139, 0, 0.7069], ["Pd", "4i", 0.4637, 0, 0.2028], ["Te", "2a", 0, 0, 0], ["Se", "4i", 0.3223, 0, 0.3364]], "relaxed_in": "r²SCAN", "starting_structure": "a calculated one from the Alexandria database"}, "ground_state": {"method": "r²SCAN", "program": "our DFT code", "energy_above_hull_meV_per_atom": 72, "magnetic_order": "none"}, "run_times": {"this_property": ["Our DFT code, r²SCAN single point with Bader charges (11 atoms, 480 k-points): 11 s on 16 vCPUs (AMD EPYC)."]}}